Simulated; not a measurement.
{"formula": "PtHg", "space_group": "P4/mmm", "property": "sound speeds, the Debye temperature, and rough estimates of the thermal conductivity", "method": {"name": "Christoffel's equation for sound, starting from the crystal as relaxed in PBEsol", "program": "dft", "run_in": "PBEsol", "by_quantity": ["Debye temperature, longitudinal speed of sound, transverse speed of sound: PBEsol, from the elastic constants"], "in_general": "The elastic constants, from strained cells in the ground state's own method, give the speeds and the Debye temperature. Cahill's model gives the conductivity of a glass, and Slack's formula a rough one for the crystal, with no scattering calculated and the anharmonicity guessed from Poisson's ratio. In our test on 51 measured crystals, with r²SCAN's elastic constants, Slack's was typically off by a factor of 2.6, either way. The ground state's own program gives the stresses. Our own scripts fit the elastic constants to them, and apply the published formulas."}, "structure": {"cell": {"a": 2.976, "c": 3.874}, "sites": [["Pt", "1a", 0, 0, 0], ["Hg", "1d", 0.5, 0.5, 0.5]], "relaxed_in": "PBEsol", "starting_structure": "a measured one from the Crystallography Open Database"}, "values": {"longitudinal_sound_speed_of_a_polycrystal_in_km/s": 3.51, "shear_sound_speed_of_a_polycrystal_in_km/s": 1.48, "Debye_mean_of_the_sound_speeds_in_km/s": 1.67, "highest_sound_speed_in_any_direction_in_km/s": 3.62, "lowest_sound_speed_in_any_direction_in_km/s": 1.25, "acoustic_impedance_of_a_polycrystal_in_MRayl": 67.1, "Debye_temperature_from_the_elastic_constants_in_K": 192, "least_lattice_thermal_conductivity_at_300_K_by_Cahill's_model_in_W/(m_K)": 0.52, "lattice_thermal_conductivity_at_300_K_by_Slack's_formula_in_W/(m_K)": null}, "notes_on_the_results": {"notes": ["Sound, from the elastic constants by the DFT code's PBEsol: in a polycrystal 3.51 km/s lengthwise and 1.48 in shear, from a bulk modulus of 179 GPa, a shear modulus of 42.0 GPa and a density of 19.15 g/cm³. Its acoustic impedance is 67.1 MRayl.", "The three waves' speeds in km/s are 3.61, 1.60 and 1.25 along a; 3.41, 1.60 and 1.60 along c. Over all directions they range from 1.25 to 3.62.", "Debye temperature: 192 K, from a mean speed of 1.67 km/s, which is over the single crystal's directions and weights the slowest waves most.", "Cahill's model gives 0.52 W/(m K) at 300 K for the conductivity that its lattice would have as a glass, which is roughly the least that it could have.", "In PBEsol it is a metal, whose electrons carry and scatter heat, so Slack's estimate is left out."]}, "run_times": {"this_calculation": ["PBEsol relaxation in a fixed cell for the elastic constants, 4 runs (2 atoms, 15,309 k-points, 1 step): 7 to 10 s each on 16 vCPUs (AMD EPYC), summing to 34 s."]}}